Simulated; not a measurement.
{"formula": "RbSrPSe4", "space_group": "P2_1/m", "property": "effective masses", "method": {"name": "r²SCAN+rVV10 without spin–orbit coupling or phonons, as the bare bands' conductivity masses, averaged over each edge's carriers at 300 K", "program": "The DFT code and BoltzTraP2 26.3.1", "known_error": "In our tests against HSE06 with spin–orbit coupling, r²SCAN's mean masses were 8% off for the electrons of 12 semiconductors and 13% off for the holes of nine, which were mostly too light."}, "notes": ["A carrier's mass is the harmonic mean over directions.", "The distance to the next band is the least at one k-point, among the states within 0.1 eV of the edge.", "Coordinates of k are in the reciprocal axes of the conventional cell.", "The remaining notes are on the crystal's structure and ground state.", "The gap in r²SCAN+rVV10 is typically 20 to 30% too narrow, by our tests."], "structure": {"cell": {"a": 6.864, "b": 7.012, "c": 9.261, "beta": 108.25}, "sites": [["Rb", "2e", 0.2167, 0.25, 0.4272], ["Sr", "2e", 0.2689, 0.25, 0.9528], ["P", "2e", 0.6949, 0.25, 0.8063], ["Se", "2e", 0.8705, 0.25, 0.0517], ["Se", "2e", 0.892, 0.25, 0.6598], ["Se", "4f", 0.4914, -0.0012, 0.7609]], "relaxed_in": "r²SCAN+rVV10", "starting_structure": "a calculated one from the Alexandria database"}, "values": {"electron_mass_mₑ": 0.75, "electron_masses_by_direction_mₑ": {"along b": 0.5, "along c": 0.83, "normal to the bc plane": 1.2}, "electron_density_of_states_mass_mₑ": 0.76, "effective_density_of_conduction_states_at_300_K_per_cm3": 1.7e+19, "conduction_bottom_at": "zone-boundary point k = (0.5, 0, 0)", "distance_to_the_next_conduction_band_eV": 0.39, "hole_mass_mₑ": 1.0, "hole_masses_by_direction_mₑ": {"along b": 0.37, "along [10−1]": 7.0, "at 18° from [101]": 13}, "hole_density_of_states_mass_mₑ": 3.3, "effective_density_of_valence_states_at_300_K_per_cm3": 1.5e+20, "valence_top_at": "zone-boundary point k = (0.5, 0, 0)", "distance_to_the_next_valence_band_eV": 0.12}, "ground_state": {"method": "r²SCAN+rVV10", "program": "dft", "energy_above_hull_meV_per_atom": 0, "magnetic_order": "none"}, "run_times": {"this_property": ["r²SCAN+rVV10 single point with band energies, 6 runs (14 atoms, 24 k-points): from 6 s (bands at 42 k-points) to 33 s (bands at 320 k-points) on 16 vCPUs, summing to 1.9 min.", "r²SCAN+rVV10 single point with band energies (14 atoms, 24 k-points, bands at 1 k-point): 17 s on 4 vCPUs (Intel Xeon).", "BoltzTraP2, band interpolation and Boltzmann transport (14 atoms, 7 bands, 497 irreducible k-points): 12 s on 4 vCPUs (AMD EPYC).", "Together these used 33 vCPU-minutes."]}}